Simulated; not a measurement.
{"formula": "AmP3O9", "space_group": "C222_1", "property": "refractive index and optical absorption", "method": {"name": "r²SCAN by independent particles, moved to HSE06's gap, without excitons, local fields, phonons or spin–orbit coupling", "program": "dft", "known_error": "We have no test on magnets, and in our tests on 54 other crystals with direct gaps over 1.2 eV, it missed the refractive index measured below the gap by 3% on average."}, "notes": ["Spin–orbit coupling, which is left out, splits a partly filled f shell, and may change the gap and this spectrum markedly.", "The onsets share the error of HSE06's gap. We have no test on such magnets, and in our tests on four magnetic dioxides of actinides HSE06 missed the measured gap by 0.3 eV on average.", "Coordinates of k are in the reciprocal axes of the conventional cell.", "The remaining notes are on the crystal's structure and ground state.", "Nearly all the compounds of Am from which the hull is built are copies of like elements' compounds, so a missing competing phase is likelier than usual.", "A partly filled 5f shell has several states in r²SCAN, and a calculation can end in one that is up to 0.1 eV per atom above the lowest, with another gap and another ranking of the magnetic orders. In our tests against measurement, r²SCAN bound trivalent americium too weakly, by about 0.8 eV for each Am atom, and tetravalent by 0.4. So it can make americium divalent where it really isn't.", "The ground state's moments on americium are the spins alone, without the orbital moments that spin–orbit coupling brings. In trivalent americium, the usual kind, the orbital moment cancels the spin, so americium may really have no moment.", "r²SCAN puts the filled 5f levels of americium too high and the empty ones too low, so the real gap may be much wider than r²SCAN's, as it was by 1.5 to 2 eV in our tests of three dioxides.", "With spin–orbit coupling a gap in r²SCAN is usually too narrow, so it needn't be nearer the real one than the gap without.", "r²SCAN can choose the wrong magnetic order, or give one to a crystal that really has none."], "caution": "Some of these results are doubtful; see the notes after them.", "structure": {"cell": {"a": 8.554, "b": 11.169, "c": 7.33}, "sites": [["Am", "4a", 0.1253, 0, 0], ["P", "4a", 0.7458, 0, 0], ["P", "8c", 0.0117, 0.3242, 0.5471], ["O", "4b", 0, 0.6247, 0.25], ["O", "8c", 0.0179, 0.1938, 0.959], ["O", "8c", 0.1345, 0.3909, 0.0451], ["O", "8c", 0.1578, 0.3712, 0.4648], ["O", "8c", 0.1577, 0.0211, 0.3318]], "relaxed_in": "r²SCAN", "starting_structure": "a guess, made by putting other elements into another crystal's structure, with its cell estimated from like compounds, by learned potentials and a fit to DFT's volumes"}, "values": {"refractive_index_at_long_wavelengths": 1.6, "electronic_permittivity": 2.56, "refractive_index_at_589_nm": 1.61, "refractive_index_at_589_nm_by_polarisation": {"along a": 1.62, "along b": 1.62, "along c": 1.59}, "birefringence_at_long_wavelengths": 0.026, "birefringence_at_589_nm": 0.027, "abbe_number": 81, "onset_of_direct_absorption_at_1_per_μm_eV": 3.68, "onset_above_band_gap_eV": 0.06, "onset_of_direct_absorption_at_10_per_μm_eV": 8.08, "direct_absorption_at_589_nm_per_μm": 0, "efficiency_of_an_ideal_solar_cell_0.5_μm_thick_by_direct_absorption_percent": 0.3}, "ground_state": {"method": "r²SCAN", "program": "dft", "energy_above_hull_meV_per_atom": 0, "magnetic_order": "antiferromagnetic", "kind_of_order_is_decided_in_this_method": false}, "notes_on_the_results": {"notes": ["Every transition is moved up by 2.89 eV, which makes the least direct gap 3.67 eV, as in HSE06. The band gap in HSE06 is 3.61 eV, and without phonons nothing is absorbed between the two.", "The transition across r²SCAN's least direct gap, at the zone-boundary point k = (0, 0, 0.5), is forbidden or nearly so: its Kane energy 2|p|²/m is under 0.01 eV. No transition at that point up to 3.0 eV higher has a mean Kane energy of 1 eV.", "Some polarisation reaches 1 per μm at 3.67 eV, and at 3.83 eV all of them do, a spread of 0.16 eV. By axis, it is first reached at 3.82 eV along a, 3.67 eV along b and 3.80 eV along c. In between, the strongest absorption falls back to 0.05 per μm, at 3.76 eV.", "Up to 11 eV, the mean ε₂, smoothed by 0.1 eV, has peaks of 1.1 at 8.9 eV and 0.95 at 9.5 eV.", "The shift exceeds the gap that it corrects, so the strength of the absorption near the edge is uncertain. Where that absorption is strong, the index is uncertain too, even at long wavelengths. In a magnet one shift for all transitions is crude, and those within an ion's own shell, which colour many such crystals, are missing. With Am, spin–orbit coupling could lower the edge by anything from almost nothing to about 1.2 eV, and no value from this spectrum is corrected for that. If p, d or f levels of Am form a band edge, spin–orbit coupling mixes them, which can brighten a weak or forbidden transition, though not one that parity forbids, and can shrink the spread between polarisations. r²SCAN misplaces the f levels of Am, so the transitions from or to them are unreliable.", "The remaining notes are on the crystal's structure and ground state.", "The magnetic order is undecided, since the lowest states are too close to rank with confidence."]}, "run_times": {"this_property": ["HSE06 single point with band energies, 2 runs (26 atoms, 3×3×3 k-mesh, bands at 5 k-points, spin-polarised): 13 to 17 min each on 16 vCPUs (Intel Xeon).", "PBEsol+U single point, 2 runs (26 atoms, 8 k-points, spin-polarised): 37 to 38 s each on 4 vCPUs (Intel Xeon).", "PBEsol+U search for the lowest filling of the orbitals (26 atoms, 8 k-points, spin-polarised, light settings): 3.4 min on 4 vCPUs (Intel Xeon).", "r²SCAN single point with independent-particle optics, 2 runs (26 atoms, 128 k-points, spin-polarised): 4.6 min (1 k-point for the optics, 58 empty bands) and 26 min (100 empty bands, k·p interpolation between the k-points) on 16 vCPUs (Intel Xeon).", "Together these used 17 vCPU-hours."]}}